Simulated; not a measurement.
{"step": "CH2NH* → CHNH* + H*", "face": "Ni₂Al₃(10-11)", "about": "Part of a network of reactions for the thermal atomic layer deposition of Ni2Al3 on itself. The slab was cut from the crystal at rev-vdW-DF2's lattice (a = 4.023, c = 4.895 Å), and is 8.5 Å thick, with its lowest 56% of atoms held and Al outermost. In rev-vdW-DF2 it had the lowest surface energy of 27 endings of 9 low-index faces that aren't polar, each in its smallest cell, at chemical potentials midway between those of the film's equilibria with its two neighbouring solids. In rev-vdW-DF2's tests of this slab with Cl, CO and an adatom, a finer k-mesh than the energies' moved an energy of adsorption by up to 0.01 eV (0.9%), a wider cell (where the site was the same) by 0.01 eV (0.9%), and more held layers by 0.04 eV (2.9%), where the percentages are of those energies' mean size.", "method": "Plane-wave PAW DFT in our DFT code. rev-vdW-DF2 made the structures and vibrations, from starts that learned potentials proposed, and r²SCAN+rVV10, optB88-vdW and RPBE are single points on those structures. optB88-vdW is close kin to rev-vdW-DF2, so their agreement shows little, and RPBE has no dispersion, so it binds large fragments too weakly. A star marks what is adsorbed. Each fragment is alone in its cell on a clean face, where a film that grows is crowded and rough. Energies are electronic, with no zero-point energy unless they say so. The slab is Al60Ni30, with its lowest 50 atoms held, in a cell of 1.21 nm² by 25 Å, with a dipole correction. Its k-mesh is 2×2 shifted for structures and 3×3 for energies, which are extrapolated from a Gaussian smearing of 0.2 eV. Each energy had a search for lower electronic states. rev-vdW-DF2's also tested for a magnet, and the other methods have spin only where it found one. Wavenumbers are with the slab held still, so by the reduced mass the stretch of a bond to one of its atoms is too low, by up to about half where that atom is much the lighter. Reactants and products are each at their lowest found, and apart, from runs that aren't among those timed here. Free molecules and solids were relaxed in rev-vdW-DF2 too, in cells and meshes of their own, and each method has one cutoff for them and the slab. Atoms count as bonded within 1.22 times the sum of their covalent radii plus 0.1 Å, and hollows of different stacking aren't told apart.", "search": "The learned potential PET-MAD began 18 scans and 40 guesses with the bonds half made, and refined the lowest, which it also tried at 24 other places. Another learned potential climbed from 32 copies of the lowest tops. DFT tried 2 of the lowest paths, and a lower one may exist. Moves between sites and conformers are taken to be faster than the step. One calculator jumped between all these structures, which is the likely cause of any warning on its trajectory's energy.", "known_errors": ["Against 15 barriers of small molecules on Ru, Rh, Ir and NiAl, derived from measurements (three are those of functionals that match molecular beams, one of them RPBE), the mean absolute error was 0.41 eV (46% of the mean size) in rev-vdW-DF2, 0.50 (55%) in r²SCAN+rVV10, 0.35 (39%) in optB88-vdW and 0.16 (18%) in RPBE. On average rev-vdW-DF2 put the 7 from the gas 0.56 eV (77%) too low, the 5 splittings on the surface 0.29 eV (31%) too low and the 3 recombinations 0.28 eV (22%) too high. In rev-vdW-DF2, 29 differences between them of over 0.2 eV (0.87 on average) were 58% off, and 86% had the right sign. So rev-vdW-DF2 missed our pass mark (0.2 eV and 25%, with differences under 50% off and 85% right in sign). RPBE met it. Trends between faces are barely tested. No measured case had a halogen, a precursor or a large ligand, or was on Mo or a silicide.", "A random 162 steps were searched again on PET-MAD alone, about three times as hard and from another seed. In rev-vdW-DF2 its top was over 0.1 eV lower (about 14% of a typical barrier) in 24, and that much higher in 11. Only 10 of the lower ones were converged saddles that lead to the products, and those were at most 0.5 eV lower.", "As a test of the program alone, VASP made r²SCAN+rVV10 single points on the same structures for 1099 steps of smaller fragments without spin. Its barriers differed from our DFT code's by a mean 0.004 eV (0.6% of their mean size), and by at most 0.03."], "outcome": "The top is a saddle that was converged on DFT's forces, with a negative curvature along its mode. DFT relaxations from its two sides gave the structures before and after it. Those could stop at 0.05 eV/Å, so either may be a shelf and no true minimum.", "top_above_the_reactants_eV": {"rev-vdW-DF2": 0.77, "r²SCAN+rVV10": 0.8, "optB88-vdW": 0.77, "RPBE": 0.78, "range": "0.03 eV, 4% of their mean size (0.03 eV without RPBE)"}, "top_above_the_free_molecule_eV": {"rev-vdW-DF2": -1.85, "r²SCAN+rVV10": -2.0, "optB88-vdW": -1.91, "RPBE": -1.25, "range": "0.75 eV, 43% of their mean size (0.15 eV without RPBE)", "signs": "agree"}, "reaction_energy_eV": {"rev-vdW-DF2": -0.08, "r²SCAN+rVV10": -0.18, "optB88-vdW": -0.14, "RPBE": 0.11, "range": "0.29 eV, 227% of their mean size (0.10 eV without RPBE)", "signs": "differ, but only by RPBE's"}, "rates": {"about": "By transition-state theory, at kT/h over the highest in free energy of the top and the two sides, with no tunnelling, diffusion or count of equivalent paths. Where two fragments meet, a constant is per site, and is to be multiplied by both coverages. The adsorbate's atoms vibrate harmonically on a rigid slab, with imaginary modes and those under 50 cm⁻¹ raised to that, which understates the entropy of what is loosely bound.", "°C": [200, 300, 400], "forward": {"rev-vdW-DF2_zero_point_change_to_the_top_eV": -0.16, "rev-vdW-DF2_prefactor_over_the_top_at_300_°C_per_s": "1.1e+13", "log10_rate_constant_per_s": {"rev-vdW-DF2": [6.4, 7.6, 8.5], "r²SCAN+rVV10": [6.1, 7.3, 8.2], "optB88-vdW": [6.4, 7.7, 8.5], "RPBE": [6.3, 7.6, 8.4], "range": [0.3, 0.4, 0.3], "range_without_RPBE": [0.3, 0.4, 0.3]}}, "backward": {"rev-vdW-DF2_zero_point_change_to_the_top_eV": -0.01, "rev-vdW-DF2_prefactor_over_the_top_at_300_°C_per_s": "1.3e+13", "log10_rate_constant_per_s": {"rev-vdW-DF2": [4.0, 5.6, 6.8], "r²SCAN+rVV10": [2.7, 4.5, 5.8], "optB88-vdW": [3.5, 5.2, 6.4], "RPBE": [6.0, 7.3, 8.2], "range": [3.3, 2.8, 2.4], "range_without_RPBE": [1.3, 1.1, 1.0]}}, "from_the_gas": {"about": "Of an ideal gas that is trapped at every collision, and then either leaves or takes this step, on 15 sites a nm².", "collisions_per_site_and_s_at_10_Pa": [15000.0, 14000.0, 13000.0], "log10_chance_per_collision": {"rev-vdW-DF2": [0.0, 0.0, 0.0], "r²SCAN+rVV10": [0.0, 0.0, 0.0], "optB88-vdW": [0.0, 0.0, 0.0], "RPBE": [0.0, 0.0, 0.0], "range": [0.0, 0.0, 0.0], "range_without_RPBE": [0.0, 0.0, 0.0]}}}, "in_rev-vdW-DF2": {"apart": {"CH2NH*": "C to 1 Al; N to 2 Al", "CHNH*": "C to 2 Al; N to 2 Al", "H*": "H to 1 Al"}, "along_the_path": {"before": {"eV_against_the_top_on_the_structures_mesh": -0.74, "parting_C1–H2_Å": 1.1, "bonded": "C to 1 Al; N to 2 Al"}, "top": {"eV_against_the_top_on_the_structures_mesh": 0.0, "parting_C1–H2_Å": 1.64, "bonded": "C to 1 Al; H to 1 Al; N to 1 Al"}, "after": {"eV_against_the_top_on_the_structures_mesh": -0.23, "parting_C1–H2_Å": 2.79, "bonded": "C to 1 Al; H to 1 Al; N to 1 Al"}}, "at_the_top": {"bonds_to_the_slab_Å": {"C1–Al(s)": [2.03], "H2–Al(s)": [1.74], "N4–Al(s)": [1.92]}, "own_bonds_Å": {"C1–H3": 1.1, "C1–N4": 1.35, "N4–H5": 1.02}, "bader_charge_e": -1.57, "bader_charges_e": {"C1": -0.05, "H2": -0.5, "H3": 0.03, "N4": -1.41, "H5": 0.35}, "work_function_eV": {"clean": 3.87, "with_it": 3.68}, "largest_move_of_a_slab_atom_Å": 0.28, "wavenumbers_cm-1": "677i 163 251 345 439 537 606 784 872 1124 1236 1332 1405 2968 3354", "structure_Å": "C1 0.00 0.00 1.95; H2 -0.78 1.42 1.68; H3 -0.47 -0.06 2.94; N4 1.34 0.15 1.93; H5 1.79 0.44 2.80; Al(s) -0.67 -0.70 0.16; Al(s) -1.20 2.16 0.16; Al(s) 2.14 0.15 0.18"}}, "notes": ["No barrier was sought between the gas and its adsorbed state."], "run_times": ["a search for a fragment's poses with the learned potential PET-MAD (95 atoms): 218 s on 16 vCPUs (AMD EPYC).", "a search for a step's saddles with the learned potential PET-MAD (95 atoms): 1,062 s on 16 vCPUs (Intel Xeon).", "rev-vdW-DF2 search for a saddle and its ends in our DFT code, with the learned potential PET-MAD choosing the steps (95 atoms): 890 s on 16 vCPUs (Intel Xeon).", "rev-vdW-DF2 relaxation of a slab in our DFT code (90 atoms): 31 s on 16 vCPUs (AMD EPYC).", "rev-vdW-DF2 single point on a slab in our DFT code, with a search for lower electronic states, 3 runs (90 to 95 atoms): 43 to 650 s each on 16 vCPUs (Intel Xeon).", "r²SCAN+rVV10 single point on a slab in our DFT code, with a search for lower electronic states, 2 runs (90 to 95 atoms): 135 to 161 s each on 16 vCPUs (AMD EPYC).", "optB88-vdW single point on a slab in our DFT code, with a search for lower electronic states, 2 runs (90 to 95 atoms): 32 to 131 s each on 16 vCPUs (AMD EPYC, Intel Xeon).", "RPBE single point on a slab in our DFT code, with a search for lower electronic states, 2 runs (90 to 95 atoms): 42 to 50 s each on 16 vCPUs (AMD EPYC, Intel Xeon).", "searches for saddles and their ends with a learned potential, and not DFT (95 atoms): 12 s on one shared H100.", "rev-vdW-DF2 force constants of an adsorbate by finite differences in our DFT code (95 atoms): 1,915 s on 16 vCPUs (Intel Xeon)."]}